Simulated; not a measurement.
{"formula": "CaMgSi2O6", "space_group": "C2/c", "property": "point defect", "of": {"defect": "Ca on Mg's site"}, "method": {"name": "HSE06 supercell at one k-point, with the atoms held where r²SCAN left them after a search in PBEsol, and corrected for its size", "program": "VASP 6.6.1, with our DFT code for the band gap and the permittivities, and pydefect 0.10.1 for the correction", "known_error": "This sort of defect wasn't checked systematically, but donors' levels deeper than 0.1 eV were 0.3 eV from measured ones on average, and anion vacancies' 0.5 eV; it binds localised holes less deeply than our study in r²SCAN, by up to 2 eV in the widest gaps."}, "notes": ["Charges from +2 to −2 were calculated, in a supercell of 60 atoms whose images lie 9.6 Å apart. There, at one mean-value k-point, away from Γ, VASP relaxed 17 defect structures with PBEsol, and then, with r²SCAN, the best at each charge that the defect held. A relaxation stops, often at its first step in the second functional, once it is predicted to gain under 4 meV more in the first or 8 meV in the second, and that gain is counted. One that runs out of steps may have up to 50 meV left. The size correction (after Kumagai and Oba) uses a static permittivity of 6.0 to 7.0 by axis.", "An electron that might trap itself beside it wasn't sought.", "The remaining notes are on the crystal's structure and ground state.", "The gap in r²SCAN is typically 20 to 30% too narrow, by our tests."], "caution": "Some of these results are doubtful; see the notes after them.", "values": {"stable_charges": null, "transition_levels": null}, "structure": {"cell": {"a": 10.012, "b": 9.699, "c": 5.505, "beta": 110.84}, "sites": [["Ca", "4e", 0, 0.107, 0.25], ["Mg", "4e", 0, 0.7601, 0.25], ["Si", "8f", 0.1996, 0.417, 0.1987], ["O", "8f", 0.1143, 0.2751, 0.1114], ["O", "8f", 0.1272, 0.096, 0.6861], ["O", "8f", 0.1547, 0.4882, 0.4315]], "relaxed_in": "r²SCAN", "starting_structure": "a calculated one from the Materials Project"}, "ground_state": {"method": "r²SCAN", "program": "our DFT code", "energy_above_hull_meV_per_atom": 80, "magnetic_order": "none"}, "notes_on_the_results": {"notes": ["VASP then ran HSE06 on two of the defect's structures and on the perfect cell, with the atoms held. Those are the states that were stable in r²SCAN or might become so, and the hybrid hasn't tested any other charge. The valence-band top is the perfect cell's highest level, moved by r²SCAN's step from its k-point to the true top, and the gap of 6.5 eV is HSE06's by our DFT code.", "Its levels in HSE06 aren't settled, since the study in r²SCAN, with self-interaction taken out, traps a hole on it, and the hybrid binds it less than that study does, and by under 0.6 eV if at all, on a structure from that study.", "Counting from the valence-band top, the study from r²SCAN's energies, in the same gap, has (+1/0) at 1.22 eV. That study's energy at a charge of +1 isn't plain r²SCAN's, whose self-interaction tends to spread a carrier. The trapped hole's energy is taken from its orbital, as calculated in the same structure without that carrier.", "These further numbers aren't settled. By HSE06's own states, at +1 and 0, (+1/0) lies 0.27 eV above the valence-band top.", "The remaining notes are on the crystal's structure and ground state.", "The crystal lies 80 meV per atom above another structure of this formula, a measured one (COD 1000007) in space group C2/c too but with its atoms arranged differently."]}, "run_times": {"this_property": ["Our DFT code, r²SCAN single point (20 atoms, 36 k-points): 12 s on 4 vCPUs (AMD EPYC).", "Our DFT code, HSE06 single point with band energies (20 atoms, 24 k-points, bands at 1 k-point): 49 s on 16 vCPUs (AMD EPYC).", "Our DFT code, r²SCAN single point with band energies (20 atoms, 75 k-points, bands at 4 k-points): 17 s on 4 vCPUs (AMD EPYC).", "Our DFT code, r²SCAN DFPT Γ-point phonons, permittivity and Born charges with their ground state (20 atoms, 36 k-points, further k-points of its own for the field's response): 26 s on 16 vCPUs (AMD EPYC).", "pydefect, finite-size charge corrections, 21 runs: 2 to 3 s each on 4 vCPUs (AMD EPYC), summing to 54 s.", "Its runs, timed or not, include those on the perfect crystal, and the semilocal search for the defect's structures."]}}